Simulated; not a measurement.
{"formula": "Zr3CuO", "space_group": "Cmcm", "property": "phonon-limited electrical resistivity", "method": {"name": "Harmonic phonons and their coupling to the electrons by linear response in r²SCAN, without spin–orbit coupling, and then the Boltzmann equation, whose result our own script scales to the converged plasma energy", "program": "dft", "known_error": "In our tests it gave 0.35 to 1.6 times the measured resistivities of 37 compounds, and typically 0.85 times."}, "notes": ["The mesh of phonons stands for a supercell 11 Å wide. The electrons' smearing of 0.4 eV, with which the phonons were calculated, can hide a weak charge-density wave. For the sums over the Fermi surface, the phonons and their coupling were interpolated onto a much denser mesh.", "The resistivity that is given without an axis is the inverse of the conductivity's mean over directions, the mean free path is a mean too, and the plasma energy a root mean square.", "In our tests on 20 superconductors, λ in r²SCAN was typically 1.5 times the value inferred from experiment.", "The remaining notes are on the crystal's structure and ground state.", "r²SCAN binds monovalent Cu in oxides too weakly against divalent Cu and the metal, by about 0.1 eV for each Cu atom in our test against measurement. So it makes Cu₂O unstable against CuO and Cu, though the real one is stable."], "caution": "Some of these results are doubtful; see the notes after them.", "values": {"resistivity_300K_microohm_cm": 92, "resistivity_by_axis_300K_microohm_cm": {"a": 50, "b": 180, "c": 140}, "resistivity_rise_300K_percent_per_K": 0.36, "resistivity_77K_microohm_cm": 16, "resistivity_of_8nm_wire_along_best_of_three_axes_300K_microohm_cm": 59, "current_weighted_mean_free_path_300K_nm": 2.3, "drude_lifetime_300K_fs": 5.7, "electronic_thermal_conductivity_by_wiedemann_franz_300K_W_per_m_K": 8.0, "plasma_energy_eV": 3.1, "plasma_energy_by_axis_eV": {"a": 4.2, "b": 2.2, "c": 2.3}, "root_mean_square_fermi_speed_1e6_m_per_s": 0.28, "states_of_both_spins_at_fermi_level_per_eV_per_atom": 0.74, "electron_phonon_coupling_lambda": 0.73, "transport_electron_phonon_coupling": 0.79, "phonon_energy_below_which_half_of_the_transport_coupling_lies_meV": 14, "phonon_energy_below_which_half_of_the_resistivity_at_77K_lies_meV": 12}, "structure": {"cell": {"a": 3.366, "b": 11.081, "c": 8.811}, "sites": [["Zr", "4c", 0, 0.059, 0.25], ["Zr", "8f", 0, 0.3686, 0.054], ["Cu", "4c", 0, 0.751, 0.25], ["O", "4a", 0, 0, 0]], "relaxed_in": "r²SCAN", "starting_structure": "a calculated one from the Alexandria database"}, "ground_state": {"method": "r²SCAN", "program": "dft", "energy_above_hull_meV_per_atom": 8, "magnetic_order": "none"}, "notes_on_the_results": {"notes": ["In μΩ cm, the resistivity is 1207 times the transport coupling, λ_tr, over the square of the plasma energy in eV, times 0.96 for how fully 300 K excites the phonons, and times 0.93 for the rest: the current favours the states that scatter least, and the bands change within kT of the Fermi level. The rise with temperature and the value at 77 K are by Ziman's formula, which at 77 K lay 10 to 80% above the full Boltzmann equation in our tests.", "The mean free path is so short that a real crystal's resistivity would begin to saturate, below the value given. The wire is a square one along a, the best of three directions at right angles, whose walls scatter every electron diffusely. Wires in other directions may differ: in our two tests on cubic metals, they gave up to 7% more in NiAl, and about twice as much in ReO₃.", "The mean free path isn't scaled to the converged plasma energy, and its convergence with the mesh for the Fermi surface wasn't checked. With an eighth of the points on the mesh for the Fermi surface, the resistivity comes out within 1%, and changes by up to 5% along single directions, and the wire's differs by 3%. The full mesh's density of states is within 3% of the converged one. The phonons' own mesh wasn't refined. At q = (0, 0, 0.5), q = (0, 1, 0), q = (0.5, 0.5, 0) and q = (0.5, 0.5, 0.5) in the reciprocal axes of the cell that is given, where a distortion would double the primitive cell, the phonons are merely interpolated, so an instability there could be missed."]}, "run_times": {"this_property": ["r²SCAN single point, 2 runs (10 atoms): 5 s (81 k-points) and 26 s (576 k-points) on 4 vCPUs.", "r²SCAN relaxation (10 atoms, 288 k-points, 2 steps): 69 s on 4 vCPUs (AMD EPYC 7R43).", "r²SCAN DFPT electron–phonon coupling with its ground state, Boltzmann resistivity and Eliashberg equations (10 atoms, 270 k-points, 10-point q-mesh, 5,120-point fine k- and q-mesh): 62 min on 60 vCPUs (AMD EPYC).", "Together these used 63 vCPU-hours."]}}